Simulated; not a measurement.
{"formula": "Ta4NbV", "space_group": "C2/m", "property": "relaxed structure and formation energy", "method": {"name": "r²SCAN", "program": "dft", "known_error": "On magnetic metals in our tests, it missed measured formation enthalpies by 0.08 eV per atom and volumes by 2% on average. Its competing phases and elements may have used any of our builds. Put on one zero, their energies agreed within 0.13 meV per atom in nine of ten, but about one magnetic run in fifty ended in another state."}, "notes": ["A learned potential took the relaxation's first steps, and DFT finished it. No distortion of lower symmetry was looked for, except any that an order of spins or orbitals brings, so the crystal may be unstable against one.", "The values with spin–orbit coupling rest on a further run, with no atom moved and the spins started along c. All the others leave it out.", "The hull is built from a list of measured and predicted phases of these elements, in the same method. Most of those were relaxed by a learned potential and then loosely by DFT, which in a few left the potential's cell as it was.", "In our tests the cohesive energies of 22 transition metals missed by 0.4 eV per atom on average, and a compound carries its elements' errors in proportion.", "The states at the Fermi level are averaged over about 0.1 eV.", "A label such as Ta1 counts that element's sites, in the structure's order.", "The formation energy is relative to bcc Ta, bcc Nb and bcc V.", "Our list of phases has no other structure of this formula, so none was compared.", "r²SCAN can give a metal moments that are too large, or that the real one lacks, and can choose the wrong order."], "caution": "Some of these results are doubtful; see the notes after them.", "structure": {"cell": {"a": 10.357, "b": 3.271, "c": 6.505, "beta": 108.36}, "sites": [["Ta", "4i", 0.3378, 0, 0.172], ["Ta", "4i", 0.3363, 0, 0.6654], ["Nb", "2a", 0, 0, 0], ["V", "2c", 0, 0, 0.5]], "relaxed_in": "r²SCAN", "before_relaxation": {"source": "a calculated one from the Alexandria database", "space_group": "C2/m", "cell": {"a": 10.379, "b": 3.269, "c": 6.533, "beta": 108.4}, "sites": [["Ta", "4i", 0.3384, 0, 0.1759], ["Ta", "4i", 0.3377, 0, 0.6622], ["Nb", "2a", 0, 0, 0], ["V", "2c", 0, 0, 0.5]]}}, "values": {"formation_energy_eV_per_atom": 0.008, "energy_above_hull_meV_per_atom": 49, "cohesive_energy_eV_per_atom": 7.15, "band_gap_eV": 0.0, "states_at_fermi_level_per_eV_per_atom": 1.09, "unenhanced_sommerfeld_coefficient_mJ_per_K2_per_mol_of_atoms": 2.57, "density_g_per_cm3": 13.77, "volume_Å3_per_atom": 17.43, "magnetic_order": "antiferromagnetic", "kind_of_order_is_decided_in_this_method": true, "net_moment_μB_per_formula_unit": 0.0, "formation_energy_with_spin_orbit_eV_per_atom": 0.003, "band_gap_with_spin_orbit_eV": 0.0, "states_at_fermi_level_with_spin_orbit_per_eV_per_atom": 1.1, "dimensions_of_bonding": 3, "is_polar": false, "nearest_neighbours_Å": {"Ta–V": 2.79, "Ta–Nb": 2.82}, "neighbours": {"Ta1": "2 V at 2.79 Å, 3 Nb (2 at 2.82 and 1 at 3.32 Å) and 9 Ta at 2.87 to 3.29 Å", "Ta2": "3 V (2 at 2.80 and 1 at 3.31 Å), 2 Nb at 2.82 Å and 9 Ta at 2.84 to 3.29 Å", "Nb": "10 Ta (8 at 2.82 and 2 at 3.32 Å), 2 V at 3.25 Å and 2 Nb at 3.27 Å", "V": "10 Ta (4 at 2.79, 4 at 2.80 and 2 at 3.31 Å), 2 Nb at 3.25 Å and 2 V at 3.27 Å"}, "lowest_mixture_of_other_formulas": [{"formula": "Ta", "space_group": "P-42_1m", "share_of_atoms": 0.472, "formation_energy_eV_per_atom": -0.01, "lies_below_the_elements_reference": true, "structure_is_from": "the Materials Project"}, {"formula": "Ta2Nb3", "space_group": "C2/m", "share_of_atoms": 0.278, "formation_energy_eV_per_atom": -0.005, "structure_is_by_analogy": true}, {"formula": "TaV2", "space_group": "P6_3/mmc", "share_of_atoms": 0.25, "formation_energy_eV_per_atom": -0.136, "structure_is_by_analogy": true}], "energy_above_that_mixture_meV_per_atom": 49}, "notes_on_the_results": {"notes": ["The TaV₂ in the mixture lies 15 meV per atom below a measured form, which is in space group Fd-3m (COD 1527465).", "A non-collinear magnetic order, of which none was calculated, is likely to be lower."]}, "run_times": {"relaxation_and_ground_state": ["The learned potential PET-OMat, first guess at the structure, which DFT may not use (6 atoms): 8 s on 4 vCPUs (Intel Xeon).", "r²SCAN single point, 9 runs (6 atoms): from 12 s (108 k-points, spin-polarised) to 29 s (480 k-points, spin-polarised, light settings) on 4 vCPUs (AMD EPYC), summing to 3.0 min.", "r²SCAN single point, 12 runs (spin-polarised): from 10 s (12 atoms, 200 k-points, light settings) to 2.1 min (24 atoms, 256 k-points) on 16 vCPUs (AMD EPYC), summing to 7.3 min.", "r²SCAN relaxation, 4 runs (spin-polarised): from 17 s (6 atoms, 400 k-points, 6 steps) to 62 s (24 atoms, 96 k-points, 5 steps) on 16 vCPUs (AMD EPYC), summing to 2.5 min.", "r²SCAN single point with band energies (24 atoms, 256 k-points, bands at 286 k-points, spin-polarised): 2.3 min on 16 vCPUs (AMD EPYC).", "r²SCAN single point with density of states (24 atoms, 48 k-points, 384-point k-mesh for the density of states, spin-polarised): 85 s on 16 vCPUs (AMD EPYC).", "r²SCAN+SOC single point with density of states (24 atoms, 48 k-points, 384-point k-mesh for the density of states): 4.5 min on 16 vCPUs (AMD EPYC).", "Together these used 5.0 vCPU-hours."]}}